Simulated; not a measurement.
{"formula": "C22H40N2O4", "space_group": "P-1", "property": "refractive index and optical absorption", "method": {"name": "r²SCAN+rVV10 by independent particles, moved to HSE06's gap, without excitons, local fields, phonons or spin–orbit coupling", "program": "dft", "known_error": "In our tests on three crystals of molecules or rare-gas atoms the refractive index was 6 to 9% too high, partly because their relaxed cells are denser than the measured ones."}, "notes": ["Local fields, which are strong in a molecule or a molecular ion, would lower the index most along its bonds, and can halve the birefringence, though they hardly changed a carbonate's.", "The onsets rest on HSE06's gap, which is too narrow in such crystals, and leave out excitons, which lower a real edge and so take back much of that error, or reverse it. In our two tests, that gap lay 0.3 and 0.4 eV above the measured edge of absorption.", "Coordinates of k are in the reciprocal axes of the conventional cell.", "The remaining notes are on the crystal's structure and ground state.", "In a crystal of molecules, the gap in r²SCAN+rVV10 was typically 35 to 45% narrower than by G₀W₀ in our tests."], "structure": {"cell": {"a": 5.402, "b": 6.75, "c": 15.539, "alpha": 92.29, "beta": 82.11, "gamma": 75.71}, "sites": [["C", "2i", 0.0328, 0.5154, 0.1442], ["C", "2i", 0.1698, 0.7561, 0.5581], ["C", "2i", 0.1796, 0.5363, 0.5792], ["C", "2i", 0.2175, 0.1829, 0.2118], ["C", "2i", 0.2278, 0.4018, 0.1968], ["C", "2i", 0.3356, 0.9008, 0.9725], ["C", "2i", 0.3676, 0.4527, 0.6416], ["C", "2i", 0.3744, 0.2318, 0.6604], ["C", "2i", 0.4244, 0.0811, 0.2648], ["C", "2i", 0.4302, 0.8591, 0.2806], ["C", "2i", 0.4666, 0.197, 0.9838], ["H", "2i", -0.0143, 0.5253, 0.6067], ["H", "2i", 0.0261, 0.1818, 0.2454], ["H", "2i", 0.0373, 0.8077, 0.5115], ["H", "2i", 0.084, 0.223, 0.9022], ["H", "2i", 0.1061, 0.862, 0.6165], ["H", "2i", 0.1992, 0.4932, 0.2589], ["H", "2i", 0.1814, 0.2227, 0.6902], ["H", "2i", 0.2048, 0.8196, 0.949], ["H", "2i", 0.2323, 0.4361, 0.5188], ["H", "2i", 0.2401, 0.0942, 0.1494], ["H", "2i", 0.2371, 0.8497, 0.3102], ["H", "2i", 0.3179, 0.55, 0.7028], ["H", "2i", 0.3604, 0.7707, 0.5296], ["H", "2i", 0.3943, 0.1701, 0.3278], ["H", "2i", 0.4199, 0.4082, 0.1652], ["H", "2i", 0.3851, 0.9114, 0.7682], ["H", "2i", 0.4184, 0.1363, 0.5986], ["H", "2i", 0.4365, 0.3561, 0.9691], ["H", "2i", 0.4377, 0.5389, 0.3866], ["H", "2i", 0.4735, 0.7668, 0.2182], ["O", "2i", 0.0538, 0.7044, 0.1328], ["O", "2i", 0.1284, 0.5558, 0.885], ["N", "2i", 0.3036, 0.0976, 0.9566]], "relaxed_in": "r²SCAN+rVV10", "starting_structure": "a measured one from the Crystallography Open Database"}, "values": {"refractive_index_at_long_wavelengths": 1.59, "electronic_permittivity": 2.54, "refractive_index_at_589_nm": 1.61, "refractive_index_at_589_nm_by_polarisation": {"at 40° from c": 1.53, "at 52° from b": 1.63, "at 39° from b": 1.67}, "birefringence_at_long_wavelengths": 0.132, "birefringence_at_589_nm": 0.142, "abbe_number": 52, "onset_of_direct_absorption_at_1_per_μm_eV": 4.79, "onset_above_band_gap_eV": 0.01, "onset_of_direct_absorption_at_10_per_μm_eV": 5.6, "direct_absorption_at_589_nm_per_μm": 0, "efficiency_of_an_ideal_solar_cell_0.5_μm_thick_by_direct_absorption_percent": 0.0}, "ground_state": {"method": "r²SCAN+rVV10", "program": "dft", "energy_above_hull_meV_per_atom": 91, "magnetic_order": "none"}, "notes_on_the_results": {"notes": ["Every transition is moved up by 1.31 eV, which makes the least direct gap 4.79 eV, as in HSE06. That is also its band gap, to within 0.02 eV.", "The transition across r²SCAN+rVV10's least direct gap, at the zone-boundary point k = (0, 0, 0.5), is weak: its Kane energy 2|p|²/m is 0.04 eV, as a mean over polarisations. That is summed over the 2 transitions within about 0.03 eV of the lowest. The first transition at that point whose mean Kane energy is 1 eV or more lies 2.75 eV higher.", "Some polarisation reaches 1 per μm at 4.79 eV, and each has done so by 5.77 eV. But they don't all reach it at once until 6.66 eV.", "Up to 12 eV, the mean ε₂, smoothed by 0.1 eV, has peaks of 1.2 at 5.7 eV, 0.65 at 6.7 eV, 1.2 at 7.6 eV and 1.6 at 8.4 eV.", "The remaining notes are on the crystal's structure and ground state.", "Its volume ends 9% smaller than in the measured structure from which it began. The calculation leaves out thermal and zero-point expansion."]}, "run_times": {"this_property": ["HSE06 single point with band energies (68 atoms, 12 k-points, bands at 6 k-points): 41 s on 16 vCPUs (Intel Xeon).", "r²SCAN+rVV10 single point with independent-particle optics (68 atoms, 30 k-points, 226 bands, k·p interpolation between the k-points): 28 s on 16 vCPUs (Intel Xeon).", "r²SCAN+rVV10 single point with independent-particle optics (68 atoms, 30 k-points, 1 k-point for the optics, 90 empty bands): 38 s on 16 vCPUs (Intel Xeon).", "Together these used 29 vCPU-minutes."]}}